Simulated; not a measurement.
{"property": "capture of carriers at a defect's level", "host": "α-quartz SiO₂", "formula": "SiO2", "space_group": "P3_221", "defect": "Mg on a site of Si next to an interstitial F", "symbol": "Mg_Si–F_i", "level": "(-2/-3)", "method": "Every value is calculated by DFT, and not measured, in our plane-wave PAW DFT code. Each is under its method's name: the screened hybrid HSE06; DD-r²SCAN, which is r²SCAN with a share of 1/ε∞ = 0.417 of unscreened exact exchange; the middle-range hybrid HISS; or plain r²SCAN, whose gap is too narrow. The cell has 144 sites, on r²SCAN's lattice, with one mean-value k-point and smooth cutoffs centred on 510 eV (HSE06 and HISS) and 570 eV (DD-r²SCAN and r²SCAN). Each charge's start came from a search of many sites, shapes and spins in r²SCAN and HSE06, on an earlier build. HSE06 relaxed those starts. To find two states that a downhill path joins, one charge's structure is then given the other charge and relaxed. Each method relaxed both states at those spins, and followed each along the line through the minima, with closed shells kept unpolarised. Lower electronic states were searched for at both minima's structures, and not at the other points. The points take a looser SCF tolerance than the default, which moved a test's energy by under 0.2 meV. Where the carrier leaves its orbital on the defect, the difference of the two curves is extended as a straight line. Levels have Kumagai and Oba's correction (Phys. Rev. B 89, 195205), and count from that method's own band edges. The ions beyond the cell are added, as a second vibration that a point charge displaces, to the relaxation energies, Huang–Rhys factors, light, barriers and cross-sections. Cross-sections follow Alkauskas, Yan and Van de Walle (Phys. Rev. B 90, 075202), on each method's anharmonic curves. All take HSE06's electron–phonon coupling with the bands within 26 meV of the edge, uncorrected for the cell's charge, and a point charge's Sommerfeld factor at HSE06's harmonic mean mass. That analysis is by our own code. There is no spin–orbit coupling, dispersion term, vibrational entropy or narrowing of the gap by vibrations.", "lab_check": {"result": "This kind missed most of the marks that were set before it was compared with measurements. Only its levels passed. The figures are HSE06's, mostly for Si, Ge and GaN, and no gate oxide or silicon nitride was checked.", "levels": "Passed in HSE06 and DD-r²SCAN, and missed in the other two. 55 of 57 were found, and missed by 0.13 eV on average (10% of the gap), and by up to 0.67. DD-r²SCAN's missed by 0.13, HISS's by 0.18 and r²SCAN's by 0.28. Differences within a host missed by 0.14 eV, which is 90% of their mean size, though those over 0.2 eV had the right sign in 93% of pairs. The only three in oxides (Ga₂O₃ and ZnO) were all about 0.4 eV too shallow (34 to 71% of their depth). HSE06's gaps of GaN and AlN are 8% too narrow, and the other hybrids' 5 to 16% too wide. Oxides' gaps may be further off.", "relaxation_energies": "Missed. 20 were too large by 0.17 eV on average (53% of the measured mean), as an offset and not a factor, and the other hybrids' were larger still. In GaN about 0.07 eV of that comes from how the measured ones are defined. Changes within a host were good to 28%, and those over 0.1 eV had the right sign in 96% of pairs. Ten phonon energies were 37% too low, largely as they leave out the ions beyond the cell.", "light": "Missed. All 16 energies were too low, by 0.45 eV on average (17%; DD-r²SCAN's missed by 12% and HISS's by 11%) and by up to 1.3 in ZnO, though changes over 0.2 eV within a host all had the right sign. Ten widths in GaN were within 11% on average, but their order was unreliable.", "cross_sections": "Missed badly. 30 of 44 got a value. The 16 that release under three times their relaxation energy were off by a median factor of 10, and by up to 10⁵. The other 14 were off by a median factor of about 6,000, and by up to 10¹⁰ or more, nearly all too low, as were all 7 at attractive centres.", "barriers": "Missed. The cross-sections' own had a value for only 11, which missed by 0.02 eV on average, or as much as their size. Of the 16 classical barriers on the curves, 8 were under 0.1 eV, and the rest were 0.12 to 2.3 eV. So a high barrier or a small cross-section here doesn't show that the real capture is slow."}, "known_error": "A random sample, of 69 levels of 25 defects, was repeated in HSE06 in a cell about twice as large, at one k-point. In gaps over 2 eV the levels moved by 0.3% of the gap on average, the relaxation energies by 1.5% of their mean and the barriers by 5% of theirs. In narrower gaps those were 1.3%, 7% and 27%, the last mostly in a few cases. Cross-sections typically moved under twofold, but at worst by over 10⁵ (in Ge). By the later, fuller set of those repeats, about one in nine distances between the minima, and one in seven Huang–Rhys factors, moved by 10% or more. Searching 26 crossings in all coordinates changed their barriers by about 20% of their mean, and lowered 5 by over 0.1 eV. In a small cell, VASP's HSE06 repeated 172 sums of the two relaxation energies to 0.3% of their mean in the wider gaps, and to 0.5% in the narrower. In one more it ended in another electronic state, and was 55% higher. A barrier that rests on an extended curve is rough. Searching 61 defects again, with three times the random moves, found a lower state at 7 of their 183 stable charges (4%).", "definitions": "Q is the mass-weighted distance along the straight line from the higher charge's minimum (x = 0) to the lower's (x = 1). A charge's relaxation energy is its energy at the other's structure above its own minimum. Its phonon energy is from the cell's curvature along Q about that minimum, and its Huang–Rhys factor counts the phonons in its relaxation. A barrier on the curves is the least classical energy at which the two states meet, with the carrier at its band's edge. Tunnelling or a crossing off the line can make a real activation energy far lower, and a repulsive centre's field adds to it. Marcus's is (released − λ)²/4λ, for the mean relaxation energy λ, where the two are within twofold. A capture is inverted if it releases more than the final charge's relaxation energy. Light's energies are vertical ones, between the level and that band's edge. They're given where they lie in the gap and both charges keep the carrier on the defect, and don't show that it glows. A width is at half height, for a Gaussian. It takes one vibration along the line for all those in the cell, and so is narrower than they would give wherever soft and stiff ones both take part. A cross-section is for direct capture by many phonons alone, into one final structure, and is the coefficient over √(3kT/m), with the density-of-states mass. It leaves out capture through excited or hydrogen-like states, other vibrations, Auger capture and light, so a real one can be far larger. The carrier is taken to be in its band, though many oxides trap holes by themselves. A host's atom between the sites, with an empty site beside it, has sometimes just swung aside by about 1 Å, with its bonds whole. A small v is a vacancy.", "notes_with_values_in_HSE06_unless_they_name_another_method": ["Some of these results are doubtful; see the notes after them."], "band_gap_eV": {"HSE06": 7.82, "DD-r²SCAN": 10.58, "HISS": 8.97, "r²SCAN": 6.61}, "level_above_valence_band_eV": {"HSE06": 4.53, "DD-r²SCAN": 6.27, "HISS": 5.14, "r²SCAN": 3.72}, "distance_between_the_minima_u½Å": {"HSE06": 3.44, "DD-r²SCAN": 3.55, "HISS": 3.5, "r²SCAN": 3.28}, "longest_move_of_an_atom_Å": {"HSE06": 0.32, "DD-r²SCAN": 0.32, "HISS": 0.32, "r²SCAN": 0.31}, "part_of_each_relaxation_energy_from_ions_beyond_the_cell_eV": 0.33, "states": [{"charge": -2, "net_spin_μB": 1, "structure_in_HSE06": "One O lies between the sites, with 2 Si at 1.66 to 1.84 Å and 1 O at 2.00 Å. One Mg lies on a 4-fold site of Si, with 3 O at 1.86 to 1.87 Å and 1 F at 2.01 Å. One F lies 0.90 Å from a 2-fold site of O, with 1 Si at 1.68 Å and 1 Mg at 2.01 Å.", "relaxation_energy_eV": {"HSE06": 1.53, "DD-r²SCAN": 2.11, "HISS": 1.92, "r²SCAN": 1.06}, "phonon_energy_meV": {"HSE06": 34, "DD-r²SCAN": 34, "HISS": 34, "r²SCAN": 33}, "Huang_Rhys_factor": {"HSE06": 38.0, "DD-r²SCAN": 54.0, "HISS": 49.0, "r²SCAN": 25.0}}, {"charge": -3, "net_spin_μB": 0, "structure_in_HSE06": "One O lies between the sites, with 2 Si at 1.66 to 1.80 Å and 1 Mg at 2.18 Å. One Mg lies on a 4-fold site of Si, with 4 O at 1.89 to 2.18 Å and 1 F at 2.02 Å. One F lies between the sites, with 1 Si at 1.73 Å and 1 Mg at 2.02 Å. A 2-fold site of O is empty, 1.40 Å from the O, 1.45 Å from the Mg and 1.02 Å from the F. Of the host's other atoms, these have drawn together: Si–Si from 3.06 to 2.56 Å.", "relaxation_energy_eV": {"HSE06": 2.32, "DD-r²SCAN": 2.47, "HISS": 2.42, "r²SCAN": 2.19}, "phonon_energy_meV": {"HSE06": 41, "DD-r²SCAN": 41, "HISS": 41, "r²SCAN": 41}, "Huang_Rhys_factor": {"HSE06": 51.0, "DD-r²SCAN": 55.0, "HISS": 54.0, "r²SCAN": 48.0}}], "electron_capture": {"reaction": "Mg_Si–F_i(-2) + e⁻ → Mg_Si–F_i(-3)", "centre": "repulsive", "energy_released_eV": {"HSE06": 3.29, "DD-r²SCAN": 4.31, "HISS": 3.84, "r²SCAN": 2.89}, "barrier_on_the_curves_eV": {"HSE06": 0.09, "r²SCAN": 0.05}, "Marcus's_barrier_eV": {"HSE06": 0.24, "DD-r²SCAN": 0.45, "HISS": 0.32}, "emitted_light_eV": {"HSE06": 0.97, "DD-r²SCAN": 1.85, "HISS": 1.41, "r²SCAN": 0.7}, "its_width_at_0_K_eV": {"DD-r²SCAN": 0.82, "HISS": 0.81}, "absorbed_light_that_frees_the_carrier_eV": {"HSE06": 4.82, "DD-r²SCAN": 6.43, "HISS": 5.76, "r²SCAN": 3.95}, "doubts_on_the_cross_section": "In r²SCAN the curves cross close to the minimum at which the coupling was taken, where a coupling that is linear in the move vanishes, so the cross-section may be off tenfold or more, mostly by being too small. A point charge overstates the repulsion of so heavy or weakly screened a carrier.", "direct_multiphonon_cross_section_at_300_K_cm²": {"HSE06": "under 1e-24", "DD-r²SCAN": "under 1e-24", "HISS": "under 1e-24", "r²SCAN": "under 1e-24"}, "in_HSE06": {"coupling_eV_per_u½Å": 0.004, "coupling_taken_at": "Mg_Si–F_i(-2)", "Sommerfeld_factor_at_300_K": 1.3e-08}}, "hole_capture": {"reaction": "Mg_Si–F_i(-3) + h⁺ → Mg_Si–F_i(-2)", "centre": "attractive", "energy_released_eV": {"HSE06": 4.53, "DD-r²SCAN": 6.27, "HISS": 5.14, "r²SCAN": 3.72}, "barrier_rests_on_an_extended_curve_in": "HSE06, DD-r²SCAN and HISS", "barrier_on_the_curves_eV": {"HSE06": "1.1 to 1.8, by where the extension begins", "DD-r²SCAN": "over 2.5", "r²SCAN": "not found, as the level stops moving"}, "Marcus's_barrier_eV": {"HSE06": 0.88, "DD-r²SCAN": 1.73, "HISS": 1.01}, "emitted_light_eV": {"HSE06": 3.0, "DD-r²SCAN": 4.15, "HISS": 3.21, "r²SCAN": 2.66}, "its_width_at_0_K_eV": {"DD-r²SCAN": 0.7}, "absorbed_light_that_frees_the_carrier_eV": {"HSE06": 6.86, "DD-r²SCAN": 8.73, "HISS": 7.56, "r²SCAN": 5.91}, "doubts_on_the_cross_section": "The coupling was taken at a minimum beyond the stretch over which the curves follow one orbital, so it may be another orbital's. An attractive centre often captures much faster through its hydrogen-like states.", "direct_multiphonon_cross_section_at_300_K_cm²": {"DD-r²SCAN": "under 1e-24", "HISS": "under 1e-24"}, "in_HSE06": {"coupling_eV_per_u½Å": 0.013, "coupling_taken_at": "Mg_Si–F_i(-3)", "Sommerfeld_factor_at_300_K": 190.0}}, "agreement_between_methods": {"the_level_lies": {"in the gap's upper half": "HSE06, DD-r²SCAN, HISS and r²SCAN"}, "the_lower_barrier_on_the_curves_is": {"the electron's": "DD-r²SCAN and HISS"}, "the_electron's_capture_is": {"inverted": "HSE06, DD-r²SCAN, HISS and r²SCAN"}, "the_hole's_capture_is": {"inverted": "HSE06, DD-r²SCAN, HISS and r²SCAN"}, "range_of_λ_among_the_hybrids_as_percent_of_its_mean": 17}, "atoms_in_HSE06": {"orbital_that_takes_the_carrier": "By Löwdin's projections at x = 0.5 and one k-point, which can make like atoms differ, it has 48% on O5 (mostly p) and 43% on O1 (mostly p), and 1% on the half of the atoms that is furthest from the defect.", "bonds_and_near_distances_that_change_most_Å_from_-2_to_-3": ["O1–Mg1 2.724 → 2.178", "Si2–Si1 2.852 → 2.557", "O1–O5 2.00 → 2.26", "O4–Mg1 1.872 → 1.956", "O5–Si1 1.793 → 1.712", "O6–Si2 1.668 → 1.746", "Si1–F1 1.676 → 1.729"], "columns": "atom | place at x = 0, in Å from the defect's middle | move to x = 1, in Å | moments at x = 0 and 1, in μB | Bader charges likewise", "nearest_atoms": ["Mg1 | -0.65 -0.60 1.08 | 0.01 0.12 -0.30 | 0.01 0.00 | 1.76 1.76", "F1 | 1.07 0.13 0.33 | 0.13 0.09 -0.01 | 0.00 0.00 | -0.89 -0.90", "O1 | -0.42 0.47 -1.41 | -0.10 -0.05 0.22 | 0.47 0.00 | -1.27 -1.67", "Si1 | 0.86 1.35 -0.81 | -0.04 0.03 -0.10 | 0.01 0.00 | 3.35 3.34", "Si2 | -1.44 1.57 -2.48 | 0.17 -0.01 0.11 | 0.01 0.00 | 3.35 3.34", "O2 | -1.70 -1.91 0.29 | -0.07 -0.04 0.07 | 0.01 0.00 | -1.66 -1.66", "O3 | -1.65 0.92 1.48 | -0.09 -0.04 0.03 | 0.00 0.00 | -1.66 -1.65", "O4 | 0.31 -1.24 2.56 | -0.04 0.04 -0.20 | 0.00 0.00 | -1.65 -1.65", "O5 | 0.03 2.30 -2.08 | 0.14 0.05 -0.07 | 0.47 0.00 | -1.26 -1.65", "O6 | -2.04 2.94 -3.21 | 0.11 -0.04 -0.05 | 0.00 0.00 | -1.67 -1.67"]}, "curves_in_HSE06": {"columns": "x | Q in u½Å | the cell's energy in eV above its own minimum, of Mg_Si–F_i(-2) | of Mg_Si–F_i(-3). Brackets mark a point that the curve leaves out, as one charge's electrons are changing their state there or before it, and a dash one that wasn't obtained.", "points": ["-1.25 | -4.29 | 2.594 | (8.429)", "-0.92 | -3.15 | 1.399 | (6.598)", "-0.60 | -2.07 | 0.601 | 4.813", "-0.29 | -1.01 | 0.143 | 3.235", "0.00 | 0.00 | 0.000 | 1.991", "0.25 | 0.86 | 0.102 | 1.153", "0.50 | 1.72 | 0.400 | 0.531", "0.75 | 2.58 | 0.842 | 0.138", "1.00 | 3.44 | (1.202) | 0.000", "1.25 | 4.31 | (1.481) | 0.161", "1.49 | 5.10 | (1.909) | 0.628", "1.70 | 5.86 | – | 1.439", "1.91 | 6.57 | – | 2.656"]}, "repeats": {"HSE06_in_72_sites_at_one_k_point": {"level_above_valence_band_eV": 4.54, "distance_u½Å": 3.32, "relaxation_energies_eV": [1.53, 2.34], "barriers_eV": {"electron": 0.09, "hole": "not found, as the level stops moving"}}}, "host_crystal": {"primitive_cell_Å": ["4.9192 0.0000 0.0000", "-2.4596 4.2602 0.0000", "0.0000 0.0000 5.4160"], "supercell_matrix": [[-2, 1, 0], [-2, -3, 0], [2, 1, 2]], "nearest_image_Å": 13, "means_over_directions_in_r²SCAN": {"optical_permittivity": 2.4, "static_permittivity": 4.5, "mean_longitudinal_optical_phonon_meV": 124}, "masses_of_one_band_and_valley_in_HSE06": {"electron": {"density_of_states": 0.49, "harmonic_mean": 0.49}, "hole": {"density_of_states": 4.2, "harmonic_mean": 3.0}}}, "notes_on_the_results": {"notes_with_values_in_HSE06_unless_they_name_another_method": ["This Mg_Si–F_i(-2) lies 0.07 eV above the lowest that was found at that charge, and so is metastable. The level between the two charges' lowest states is at 4.61 eV from the valence band's edge.", "In the search for starts this pair at -3 lay above its separated parts at every Fermi level, so there it isn't bound, and would last only while they can't move.", "In HSE06, DD-r²SCAN, HISS and r²SCAN the charge correction of Mg_Si–F_i(-3) is large or fits poorly, so the level is less sure.", "In HSE06 and HISS the carrier changes its orbital on the defect between the minima. The curves keep to one orbital, so barriers beyond that change are less sure.", "In r²SCAN the level stops moving along the line before it reaches the valence band. An excited state, which an extended curve may follow, or other motions could still take it there, so this doesn't show that holes are captured slowly.", "In r²SCAN the carrier moves to other atoms on the way to the valence band, and the curves follow it. Its first orbital might still reach the band.", "A level that involves a strongly relaxed state can depend on the cell. "]}, "run_times": ["HSE06 relaxation and search for lower electronic states in our DFT code, 4 runs (145 atoms): 17 to 29 s each on one H100.", "HSE06 in our DFT code: both charges' relaxations, the points of both curves, and the searches for lower electronic states, 2 runs (73 to 145 atoms): 88 to 147 s each on one H100.", "HSE06 relaxation of the perfect supercell, and band edges in the primitive cell, in our DFT code, 2 runs (72 to 144 atoms): 14 to 15 s each on one H200.", "HSE06 electron–phonon couplings with the band edges in our DFT code (145 atoms): 112 s on one H100.", "DD-r²SCAN in our DFT code: both charges' relaxations, the points of both curves, and the searches for lower electronic states (145 atoms): 265 s on one H100.", "DD-r²SCAN relaxation of the perfect supercell, and band edges in the primitive cell, in our DFT code (144 atoms): 16 s on one H200.", "HISS in our DFT code: both charges' relaxations, the points of both curves, and the searches for lower electronic states (145 atoms): 180 s on one H100.", "HISS relaxation of the perfect supercell, and band edges in the primitive cell, in our DFT code (144 atoms): 24 s on one H200.", "r²SCAN in our DFT code: both charges' relaxations, the points of both curves, and the searches for lower electronic states (145 atoms): 632 s on 32 vCPUs (AMD EPYC 9755).", "r²SCAN relaxation of the perfect supercell, and band edges in the primitive cell, in our DFT code (144 atoms): 10 s on 32 vCPUs (AMD EPYC)."]}